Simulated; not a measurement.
{"material": "amorphous SiO₂/largely crystalline HfO₂ with an oxide layer of 75% Zr and 25% Ta", "family": "dipole layers between amorphous silica and largely crystalline hafnia", "design": {"dopant": "Zr", "codopant": "Ta", "share": 25}, "added_cations_1e14_per_cm2": {"Ta": 1.81, "Zr": 5.44}, "method": "Learned potentials made this structure. NEP89 quenched the two films, and PET-MAD relaxed them, and then, with every mass set to 25 u, melted the middle of the stack at 5000 K, held it at 3200 K for 4.5 ps, cooled it to 1400 K in 9 ps and then to 100 K, and relaxed it. r²SCAN at 500 eV (PAW, Γ point, dipole correction) then relaxed it for up to 12 steps, towards 0.12 eV/Å. Atoms tagged 0 stayed where the potentials put them, and those tagged 2 moved as one body. The undoped stacks' and crystalline oxides' values were calculated beforehand in the DFT code, with the same PAW files. A threshold shift is the vacuum step of a blank, which is the same stack with a layer of HfO₂, less this stack's.", "check_against_measurements": "This method missed its check: for six elements, differences between mean shifts were 0.32 V off, where 0.25 was allowed and predicting no change gives 0.44. That supports a large change's direction, and not its size. The other quantities are unchecked. No measured shift was compared for Zr.", "limits": "There is no silicon channel, gate metal or fixed charge, and the layer was put at the interface by hand. The potentials have no explicit long-range electrostatics. PET-MAD's energies favour large dipoles more than r²SCAN's do, so it probably exaggerates differences between layers. The slab's free faces can set its gap. The melt's height is fixed by an assumed volume for each oxide, which the added thickness mostly repeats.", "note": "This is one small glass. Its step scatters from glass to glass by 0.6 to 1.2 V, depending on the layer, so only the mean of many is a prediction. A state's shares are as the DFT code divides it among the atoms, and another division would give other shares.", "zero_of_the_shifts": "The blank only adds HfO₂ to HfO₂, which should shift nothing, yet its vacuum step lies 0.26 ± 0.05 V from that of the stack with no layer, for an unknown cause. So the zero of these shifts is unsure by about that much, and those from the blank were mostly more negative than the measured ones. This layer's mean shift is negative from the blank and positive from the stack with no layer, so the calculation doesn't show which way it moves a threshold.", "threshold_shift_of_all_cells_V": {"mean": -0.126, "standard_error": 0.059, "cells": 127, "mean_from_the_stack_with_no_layer": 0.139}, "r2SCAN": {"vacuum_step_hafnia_less_silica_eV": -1.635, "slab_gap_eV": 4.193, "highest_filled_state_shares": {"O": 0.96, "Si": 0.03, "Hf": 0.0, "Zr": 0.01, "Ta": 0.0}, "lowest_empty_state_shares": {"O": 0.39, "Si": 0.0, "Hf": 0.19, "Zr": 0.03, "Ta": 0.39}, "threshold_shift_V": 0.043, "largest_force_left_eV_per_angstrom": 0.085, "dopants": {"Ta": {"effective_coordination_number": 5.58, "oxygen_bond_angstrom": 1.981, "share_of_its_oxygens_on_Si": 0.08, "share_of_its_oxygens_on_Hf": 0.83}, "Zr": {"effective_coordination_number": 4.62, "oxygen_bond_angstrom": 2.032, "share_of_its_oxygens_on_Si": 0.43, "share_of_its_oxygens_on_Hf": 0.39}}, "Si_O_Si_bridges": 43, "oxygens_on_one_Si": 10, "O_O_bonds": 0}, "structure_from_the_learned_potentials": {"cell_angstrom": [10.5, 10.5, 29.0], "elements": "O O O Si O O Si O O Si Si Si O O Si Si O Si O Si O Si Si Si O O Si O Si O O O Si Si O O Si O O Si O O Si O O O O O O O O O O Si O Si Si O O Si O O O O O O O O Si O O O O O O O Hf Hf Hf Hf Hf Hf O Hf O Hf O O O O Hf O Hf O O O Hf O O Hf O O O O O O Hf Hf O O O O Hf Hf O O O O O O O O O O Hf O O O O O Hf Hf Hf Hf O Hf O Hf O O O O O Hf O Zr Zr O Zr O O Ta Ta O O Zr Zr O O O O O O Zr O O O O O", "tags": "1001000010000011101111011111001000101000010000101111001100011000011101012112222121111112122211222211221111112121212121112122212122112222121212211111111111111111111111111", "positions_angstrom": [[10.316, 4.719, 16.131], [1.394, 6.51, 7.298], [8.62, 4.161, 5.04], [0.95, 7.272, 10.871], [8.257, 10.079, 8.58], [5.277, 7.773, 5.512], [3.845, 8.242, 6.08], [9.301, 0.424, 6.479], [5.654, 8.614, 9.684], [4.896, 7.31, 8.791], [1.675, 0.043, 8.666], [8.517, 4.153, 8.168], [9.757, 8.275, 7.212], [2.667, 0.768, 7.629], [7.224, 9.353, 9.892], [6.586, 1.733, 11.034], [2.252, 6.344, 10.773], [6.628, 7.547, 6.366], [4.298, 5.943, 9.386], [2.683, 2.2, 10.522], [2.347, 3.781, 9.992], [0.05, 5.177, 12.809], [4.367, 3.67, 6.083], [5.219, 0.531, 13.529], [1.649, 2.484, 14.749], [9.833, 4.035, 11.92], [8.305, 4.273, 11.306], [3.728, 1.031, 14.106], [2.022, 5.938, 5.915], [6.277, 7.185, 7.933], [7.992, 8.364, 10.94], [3.202, 4.806, 5.949], [3.911, 0.792, 6.618], [8.727, 9.536, 7.13], [6.431, 2.461, 9.549], [3.847, 7.892, 7.684], [2.254, 1.492, 13.578], [3.892, 2.138, 5.66], [4.679, 3.568, 7.672], [0.535, 7.675, 8.018], [0.061, 2.708, 6.209], [7.711, 5.596, 12.029], [7.195, 4.681, 5.711], [7.486, 8.92, 6.298], [1.434, 8.998, 8.262], [0.747, 5.16, 5.198], [1.076, 4.49, 18.27], [3.81, 9.864, 5.838], [0.128, 7.219, 9.492], [7.095, 0.243, 10.713], [9.87, 8.788, 13.353], [4.159, 4.64, 11.601], [7.202, 4.192, 7.249], [10.064, 4.243, 5.86], [1.525, 4.905, 13.305], [0.904, 9.208, 13.08], [5.148, 2.332, 8.601], [7.341, 6.294, 5.65], [0.371, 0.977, 8.465], [3.249, 5.126, 10.371], [2.042, 0.71, 10.157], [2.702, 7.331, 5.326], [9.688, 4.899, 7.311], [8.979, 2.593, 8.285], [5.714, 4.137, 5.233], [1.258, 8.717, 11.521], [1.983, 8.486, 14.064], [8.359, 4.636, 9.7], [9.943, 1.676, 7.333], [1.202, 0.308, 13.255], [5.21, 1.019, 7.614], [4.095, 2.044, 9.791], [9.973, 0.874, 23.96], [9.19, 10.445, 15.92], [6.297, 2.009, 19.837], [1.223, 3.267, 21.944], [2.976, 4.684, 22.425], [1.223, 2.022, 23.532], [8.229, 7.266, 23.535], [9.864, 5.804, 18.602], [6.475, 4.685, 22.424], [8.288, 2.827, 19.78], [6.404, 5.064, 16.601], [8.447, 8.5, 19.881], [2.915, 4.448, 20.304], [2.874, 0.609, 18.723], [10.135, 7.174, 20.092], [8.235, 8.516, 21.952], [10.041, 9.713, 20.346], [1.225, 5.795, 22.144], [9.976, 9.93, 22.438], [1.227, 8.516, 21.951], [1.224, 3.195, 19.844], [1.006, 7.013, 18.04], [9.979, 8.563, 23.914], [2.975, 8.564, 23.908], [8.224, 2.019, 23.53], [2.973, 3.317, 23.9], [7.674, 7.391, 14.625], [4.917, 3.589, 16.496], [9.974, 3.315, 23.905], [4.724, 0.546, 22.141], [1.563, 2.004, 17.904], [1.274, 9.909, 18.275], [6.608, 0.885, 14.302], [3.042, 7.259, 19.543], [4.668, 8.508, 19.787], [2.775, 6.036, 17.871], [4.726, 5.799, 22.136], [4.35, 2.033, 18.023], [6.472, 3.316, 23.895], [9.97, 4.397, 20.291], [2.973, 9.933, 22.434], [6.161, 0.716, 18.17], [2.98, 6.122, 23.953], [6.558, 9.473, 20.146], [8.227, 0.542, 22.145], [10.125, 1.899, 19.645], [2.862, 4.293, 16.458], [2.911, 9.699, 20.317], [2.974, 0.876, 23.956], [9.962, 2.165, 16.611], [1.222, 0.544, 22.147], [4.722, 3.272, 21.941], [6.474, 9.933, 22.433], [8.236, 4.246, 18.353], [6.476, 6.122, 23.952], [5.602, 7.162, 18.642], [8.23, 3.267, 21.943], [8.227, 5.795, 22.141], [10.036, 0.556, 17.946], [4.564, 3.228, 19.851], [4.723, 2.022, 23.526], [4.728, 7.268, 23.531], [9.975, 6.12, 23.957], [9.976, 4.682, 22.429], [2.913, 1.916, 20.197], [1.226, 7.267, 23.536], [9.091, 9.103, 18.071], [6.477, 8.564, 23.905], [6.337, 4.54, 20.221], [4.726, 8.521, 21.949], [6.472, 0.876, 23.954], [1.213, 8.376, 19.699], [7.93, 6.582, 19.43], [8.464, 7.396, 12.675], [8.365, 5.378, 15.462], [2.534, 2.332, 12.171], [3.787, 8.076, 14.688], [6.669, 9.712, 16.846], [10.4, 6.542, 11.862], [6.572, 5.549, 18.536], [1.016, 3.338, 16.418], [8.145, 1.14, 18.444], [4.754, 3.592, 14.575], [8.204, 8.721, 16.225], [7.975, 1.673, 15.506], [5.383, 1.367, 12.108], [9.569, 5.832, 13.918], [3.47, 7.267, 16.53], [4.996, 9.419, 13.725], [4.507, 9.95, 18.372], [4.655, 4.687, 18.339], [3.526, 4.632, 13.45], [4.179, 6.419, 13.84], [6.411, 2.148, 16.709], [8.69, 6.678, 17.018], [7.578, 2.85, 11.681], [8.146, 3.484, 14.873]]}, "structure_after_r2SCAN": {"cell_angstrom": [10.5, 10.5, 29.0], "elements": "O O O Si O O Si O O Si Si Si O O Si Si O Si O Si O Si Si Si O O Si O Si O O O Si Si O O Si O O Si O O Si O O O O O O O O O O Si O Si Si O O Si O O O O O O O O Si O O O O O O O Hf Hf Hf Hf Hf Hf O Hf O Hf O O O O Hf O Hf O O O Hf O O Hf O O O O O O Hf Hf O O O O Hf Hf O O O O O O O O O O Hf O O O O O Hf Hf Hf Hf O Hf O Hf O O O O O Hf O Zr Zr O Zr O O Ta Ta O O Zr Zr O O O O O O Zr O O O O O", "tags": "1001000010000011101111011111001000101000010000101111001100011000011101012112222121111112122211222211221111112121212121112122212122112222121212211111111111111111111111111", "positions_angstrom": [[10.223, 4.735, 15.958], [1.394, 6.51, 7.298], [8.62, 4.161, 5.04], [0.944, 7.215, 10.824], [8.257, 10.079, 8.58], [5.277, 7.773, 5.512], [3.845, 8.242, 6.08], [9.301, 0.424, 6.479], [5.635, 8.62, 9.676], [4.896, 7.31, 8.791], [1.675, 0.043, 8.666], [8.517, 4.153, 8.168], [9.757, 8.275, 7.212], [2.667, 0.768, 7.629], [7.217, 9.35, 9.85], [6.568, 1.691, 11.007], [2.252, 6.298, 10.752], [6.628, 7.547, 6.366], [4.283, 5.933, 9.34], [2.664, 2.197, 10.472], [2.296, 3.759, 9.92], [-0.01, 5.152, 12.761], [4.367, 3.67, 6.083], [5.178, 0.437, 13.403], [1.635, 2.423, 14.63], [9.773, 3.987, 11.911], [8.251, 4.232, 11.296], [3.689, 0.906, 14.021], [2.022, 5.938, 5.915], [6.277, 7.185, 7.933], [8.0, 8.313, 10.825], [3.202, 4.806, 5.949], [3.911, 0.792, 6.618], [8.727, 9.536, 7.13], [6.439, 2.421, 9.529], [3.847, 7.892, 7.684], [2.242, 1.426, 13.484], [3.892, 2.138, 5.66], [4.679, 3.568, 7.672], [0.535, 7.675, 8.018], [0.061, 2.708, 6.209], [7.654, 5.556, 12.01], [7.195, 4.681, 5.711], [7.486, 8.92, 6.298], [1.434, 8.998, 8.262], [0.747, 5.16, 5.198], [1.01, 4.526, 18.037], [3.81, 9.864, 5.838], [0.112, 7.173, 9.46], [7.117, 0.209, 10.724], [9.824, 8.767, 13.279], [4.146, 4.557, 11.497], [7.202, 4.192, 7.249], [10.064, 4.243, 5.86], [1.446, 4.843, 13.278], [0.862, 9.168, 12.998], [5.148, 2.332, 8.601], [7.341, 6.294, 5.65], [0.371, 0.977, 8.465], [3.233, 5.088, 10.292], [2.053, 0.689, 10.151], [2.702, 7.331, 5.326], [9.688, 4.899, 7.311], [8.979, 2.593, 8.285], [5.714, 4.137, 5.233], [1.235, 8.666, 11.456], [1.925, 8.447, 13.995], [8.33, 4.62, 9.699], [9.943, 1.676, 7.333], [1.177, 0.267, 13.129], [5.21, 1.019, 7.614], [4.083, 2.056, 9.77], [9.902, 0.952, 23.696], [9.163, 10.479, 15.708], [6.237, 2.075, 19.594], [1.153, 3.345, 21.68], [2.906, 4.762, 22.162], [1.153, 2.099, 23.268], [8.159, 7.344, 23.272], [9.795, 5.861, 18.385], [6.405, 4.763, 22.161], [8.225, 2.876, 19.53], [6.32, 5.087, 16.366], [8.373, 8.565, 19.621], [2.848, 4.527, 20.019], [2.814, 0.662, 18.477], [10.057, 7.252, 19.865], [8.164, 8.593, 21.689], [9.965, 9.791, 20.074], [1.155, 5.872, 21.881], [9.906, 10.008, 22.174], [1.156, 8.594, 21.688], [1.157, 3.233, 19.603], [0.946, 7.035, 17.832], [9.909, 8.64, 23.651], [2.904, 8.642, 23.644], [8.154, 2.097, 23.266], [2.902, 3.395, 23.637], [7.572, 7.382, 14.455], [4.867, 3.584, 16.297], [9.903, 3.393, 23.642], [4.654, 0.624, 21.878], [1.508, 2.062, 17.685], [1.228, 9.95, 18.015], [6.575, 0.791, 14.157], [2.974, 7.323, 19.321], [4.592, 8.568, 19.531], [2.714, 6.015, 17.71], [4.656, 5.876, 21.873], [4.291, 2.069, 17.793], [6.402, 3.394, 23.632], [9.9, 4.462, 20.039], [2.902, 10.01, 22.171], [6.11, 0.729, 17.96], [2.909, 6.2, 23.69], [6.481, 9.565, 19.875], [8.156, 0.62, 21.882], [10.061, 1.964, 19.402], [2.81, 4.311, 16.241], [2.845, 9.77, 20.062], [2.904, 0.954, 23.693], [9.89, 2.2, 16.41], [1.152, 0.622, 21.883], [4.652, 3.35, 21.678], [6.404, 10.011, 22.17], [8.169, 4.281, 18.1], [6.406, 6.2, 23.689], [5.538, 7.205, 18.433], [8.16, 3.345, 21.68], [8.157, 5.873, 21.878], [9.971, 0.567, 17.714], [4.505, 3.274, 19.606], [4.653, 2.1, 23.262], [4.657, 7.346, 23.268], [9.905, 6.198, 23.694], [9.906, 4.76, 22.166], [2.853, 1.975, 19.96], [1.156, 7.345, 23.273], [9.084, 9.102, 17.817], [6.407, 8.642, 23.642], [6.282, 4.61, 19.973], [4.655, 8.598, 21.686], [6.402, 0.953, 23.691], [1.146, 8.428, 19.443], [7.87, 6.637, 19.222], [8.425, 7.374, 12.559], [8.264, 5.36, 15.292], [2.536, 2.331, 12.123], [3.753, 8.005, 14.535], [6.663, 9.729, 16.662], [10.371, 6.484, 11.778], [6.526, 5.611, 18.293], [0.952, 3.374, 16.223], [8.092, 1.141, 18.243], [4.698, 3.48, 14.388], [8.175, 8.74, 15.983], [7.936, 1.69, 15.297], [5.314, 1.306, 12.008], [9.533, 5.882, 13.837], [3.451, 7.221, 16.375], [4.972, 9.323, 13.534], [4.431, 9.985, 18.104], [4.612, 4.725, 18.111], [3.447, 4.534, 13.322], [4.081, 6.34, 13.684], [6.384, 2.169, 16.509], [8.559, 6.691, 16.834], [7.521, 2.819, 11.682], [8.085, 3.492, 14.638]]}, "run_times": ["melt and quench of 2 cells with the learned potential PET-MAD, 64 runs (169 atoms): 3,575 to 5,745 s each on 4 vCPUs (AMD EPYC).", "r²SCAN relaxation, 128 runs (169 atoms): 101 to 1,097 s each on 16 vCPUs (AMD EPYC, Intel Xeon).", "HSE06 single point, 4 runs (169 atoms): 649 to 826 s each on 16 vCPUs (AMD EPYC, Intel Xeon)."]}